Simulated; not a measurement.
{"material": "Hg₀.₅Mg₀.₅Se₀.₁₂₅Te₀.₈₇₅/In₀.₇₅Al₀.₂₅As₀.₁₂₅Sb₀.₈₇₅ on InSb(110)", "family": "junctions between semiconductors of different families", "design": {"substrate": "InSb", "face": "110", "first": "Hg0.5Mg0.5Se0.125Te0.875", "second": "In0.75Al0.25As0.125Sb0.875"}, "junction": "Hg₀.₅Mg₀.₅Se₀.₁₂₅Te₀.₈₇₅/In₀.₇₅Al₀.₂₅As₀.₁₂₅Sb₀.₈₇₅ on InSb(110)", "substrate": "InSb", "face": "110", "method": "VASP. Each layer is strained to the substrate's lattice and relaxed in r²SCAN+rVV10. Its band edges are HSE06's, plus the shift that spin–orbit coupling gives the valence edge in r²SCAN. A superlattice of the two, relaxed in r²SCAN, lines them up. An alloy's conduction edge is the centre of its lowest unfolded valley. Its valence edge comes from the centre of its cell's three top levels, split again by the standard three-band formula, with its parents' calculated splitting under this strain and the cell's own strength of spin–orbit coupling.", "check_against_measurements": {"summary": "Against 14 measured junctions between families, the barrier for holes missed by 0.38 eV on average and by up to 0.75. Ten have germanium or its tin alloy as one side, six of them from one laboratory, and all ten steps came out too large in size. Only two join a III–V to a II–VI, and both came out about 0.2 eV too small. The other two, with silicon and copper chloride, came out 0.6 eV too small, and silicon-rich layers were left out of these rules after that was seen. Ten were measured on (001), where the offset depends on the interface's make-up, and all were calculated on (110). Barriers for electrons missed by 0.34 on average, their changes were no better than predicting none, and the gaps weren't scored.", "properties": {"barrier for holes": {"bar": "missed, with values 0.38 eV off on average against a bar of 0.34, though its error in a change is 0.17 where predicting no change has 0.49", "least_change_taken_as_resolved": "0.65 eV"}}, "failed": {"barrier for electrons": "an error in a change of 0.34 eV, against a bar of 0.17 and 0.33 for predicting no change"}}, "limits": "The atoms are at rest and the interfaces abrupt. Each layer is taken as coherent and uniform, whether or not it could be grown so. This method's gaps are mostly too small, by up to about 0.3 eV in cubic III–V compounds, 0.5 in cubic II–VI ones and 0.9 in ZnO, so it can close a narrow gap that is really open. Real interfaces between families mix and dope each other, which is left out. Against the centre of the top levels in cells of 256 atoms, in r²SCAN without spin–orbit coupling, an alloy's valence edge was mostly within 0.04 eV, but up to 0.12 too low in alloys of very unlike anions, whose highest, partly localised level lay up to 0.18 above it. The small cell also mixes the valleys, so the conduction edge can lie 0.3 eV above the cell's lowest level, and is then uncertain by about 0.1.", "definition": "A barrier is the step in energy that a carrier meets in passing from the first layer into the second, as the mean of the superlattice's two interfaces. For electrons it is the second layer's conduction edge less the first's, and for holes the first layer's valence edge less the second's.", "barriers_eV": {"HSE06": {"electrons": -0.338, "holes": -0.672}, "HSE06 with spin–orbit coupling": {"electrons": -0.338, "holes": -0.629}}, "alignment_as_calculated": "of type I, with both carriers in the second layer, though its smaller barrier is near enough to zero for the method's error to change the type", "first_layer": {"material": "Hg0.5Mg0.5Se0.125Te0.875", "cell": "one special quasirandom structure of 32 atoms", "unstrained_a_by_Vegards_law_A": 6.439, "mean_strain_in_plane_percent": 1.37, "strain_along_growth_axis_percent": -1.35, "mean_tensile_stress_in_plane_GPa": 0.9, "mean_bond_lengths_A": {"Hg–Se": 2.764, "Hg–Te": 2.838, "Mg–Se": 2.595, "Mg–Te": 2.804}, "band_gap_eV": {"HSE06": 1.257, "HSE06 with spin–orbit coupling": 1.072}, "HSE06_valleys_above_conduction_edge_eV": {"Γ": [0.0], "L": [0.89, 0.9, 1.08, 1.12], "X": [1.64, 1.65, 1.7], "Δ": [1.71, 1.72, 1.74]}, "splitting_of_top_two_valence_bands_from_its_parents_under_this_strain_eV": 0.084, "small_cells_own_highest_level_above_the_valence_edge_eV": 0.044, "structure_before_relaxing": {"cell_A": [[9.231, 0.0, 0.0], [0.0, 13.054, 0.0], [0.0, 0.0, 9.032]], "symbols": ["Hg", "Se", "Hg", "Te", "Mg", "Te", "Hg", "Te", "Mg", "Te", "Mg", "Te", "Mg", "Te", "Hg", "Te", "Hg", "Te", "Mg", "Te", "Hg", "Te", "Hg", "Te", "Hg", "Te", "Mg", "Se", "Mg", "Te", "Mg", "Te"], "positions_A": [[0.0, 0.0, 1.129], [0.0, 1.632, 3.387], [2.308, 3.264, 3.387], [2.308, 4.895, 1.129], [0.0, 0.0, 5.645], [0.0, 1.632, 7.903], [2.308, 3.264, 7.903], [2.308, 4.895, 5.645], [0.0, 6.527, 1.129], [0.0, 8.159, 3.387], [2.308, 9.79, 3.387], [2.308, 11.422, 1.129], [0.0, 6.527, 5.645], [0.0, 8.159, 7.903], [2.308, 9.79, 7.903], [2.308, 11.422, 5.645], [4.615, 0.0, 1.129], [4.615, 1.632, 3.387], [6.923, 3.264, 3.387], [6.923, 4.895, 1.129], [4.615, 0.0, 5.645], [4.615, 1.632, 7.903], [6.923, 3.264, 7.903], [6.923, 4.895, 5.645], [4.615, 6.527, 1.129], [4.615, 8.159, 3.387], [6.923, 9.79, 3.387], [6.923, 11.422, 1.129], [4.615, 6.527, 5.645], [4.615, 8.159, 7.903], [6.923, 9.79, 7.903], [6.923, 11.422, 5.645]]}, "structure_after_relaxing": {"cell_A": [[9.231, 0.0, 0.0], [0.0, 13.054, 0.0], [0.0, 0.0, 8.983]], "symbols": ["Hg", "Se", "Hg", "Te", "Mg", "Te", "Hg", "Te", "Mg", "Te", "Mg", "Te", "Mg", "Te", "Hg", "Te", "Hg", "Te", "Mg", "Te", "Hg", "Te", "Hg", "Te", "Hg", "Te", "Mg", "Se", "Mg", "Te", "Mg", "Te"], "positions_A": [[-0.037, -0.038, 1.172], [-0.054, 1.629, 3.374], [2.246, 3.174, 3.378], [2.277, 4.911, 1.139], [-0.004, 0.113, 5.466], [-0.028, 1.601, 7.847], [2.316, 3.193, 7.874], [2.276, 4.943, 5.617], [-0.002, 6.535, 1.141], [-0.036, 8.215, 3.357], [2.298, 9.743, 3.395], [2.298, 11.407, 1.162], [-0.045, 6.535, 5.591], [-0.095, 8.159, 7.867], [2.263, 9.746, 7.834], [2.243, 11.474, 5.572], [4.676, -0.09, 1.131], [4.647, 1.64, 3.364], [7.043, 3.13, 3.366], [6.963, 4.894, 1.197], [4.657, -0.105, 5.596], [4.651, 1.607, 7.858], [6.925, 3.305, 7.854], [6.913, 4.91, 5.524], [4.62, 6.524, 1.154], [4.647, 8.25, 3.419], [6.926, 9.893, 3.255], [6.94, 11.402, 1.149], [4.615, 6.515, 5.611], [4.668, 8.215, 7.846], [6.935, 9.913, 8.004], [7.027, 11.413, 5.615]]}}, "second_layer": {"material": "In0.75Al0.25As0.125Sb0.875", "cell": "one special quasirandom structure of 32 atoms", "unstrained_a_by_Vegards_law_A": 6.379, "mean_strain_in_plane_percent": 2.32, "strain_along_growth_axis_percent": -1.51, "mean_tensile_stress_in_plane_GPa": 2.2, "mean_bond_lengths_A": {"Al–As": 2.549, "Al–Sb": 2.717, "In–As": 2.712, "In–Sb": 2.843}, "band_gap_eV": {"HSE06": 0.248, "HSE06 with spin–orbit coupling": 0.105}, "HSE06_valleys_above_conduction_edge_eV": {"Γ": [0.0], "L": [0.58, 0.6, 0.88, 0.88], "X": [1.36, 1.34, 1.24], "Δ": [1.29, 1.3, 1.29]}, "splitting_of_top_two_valence_bands_from_its_parents_under_this_strain_eV": 0.198, "small_cells_own_highest_level_above_the_valence_edge_eV": 0.008, "structure_before_relaxing": {"cell_A": [[9.231, 0.0, 0.0], [0.0, 13.054, 0.0], [0.0, 0.0, 8.898]], "symbols": ["In", "Sb", "In", "Sb", "In", "Sb", "Al", "As", "In", "Sb", "In", "Sb", "In", "Sb", "In", "Sb", "In", "As", "In", "Sb", "In", "Sb", "Al", "Sb", "In", "Sb", "In", "Sb", "Al", "Sb", "Al", "Sb"], "positions_A": [[0.0, 0.0, 1.112], [0.0, 1.632, 3.337], [2.308, 3.264, 3.337], [2.308, 4.895, 1.112], [0.0, 0.0, 5.561], [0.0, 1.632, 7.786], [2.308, 3.264, 7.786], [2.308, 4.895, 5.561], [0.0, 6.527, 1.112], [0.0, 8.159, 3.337], [2.308, 9.79, 3.337], [2.308, 11.422, 1.112], [0.0, 6.527, 5.561], [0.0, 8.159, 7.786], [2.308, 9.79, 7.786], [2.308, 11.422, 5.561], [4.615, 0.0, 1.112], [4.615, 1.632, 3.337], [6.923, 3.264, 3.337], [6.923, 4.895, 1.112], [4.615, 0.0, 5.561], [4.615, 1.632, 7.786], [6.923, 3.264, 7.786], [6.923, 4.895, 5.561], [4.615, 6.527, 1.112], [4.615, 8.159, 3.337], [6.923, 9.79, 3.337], [6.923, 11.422, 1.112], [4.615, 6.527, 5.561], [4.615, 8.159, 7.786], [6.923, 9.79, 7.786], [6.923, 11.422, 5.561]]}, "structure_after_relaxing": {"cell_A": [[9.231, 0.0, 0.0], [0.0, 13.054, 0.0], [0.0, 0.0, 8.885]], "symbols": ["In", "Sb", "In", "Sb", "In", "Sb", "Al", "As", "In", "Sb", "In", "Sb", "In", "Sb", "In", "Sb", "In", "As", "In", "Sb", "In", "Sb", "Al", "Sb", "In", "Sb", "In", "Sb", "Al", "Sb", "Al", "Sb"], "positions_A": [[-0.006, 0.033, 1.053], [0.006, 1.679, 3.353], [2.415, 3.267, 3.433], [2.325, 4.834, 1.028], [-0.02, 0.003, 5.6], [0.027, 1.859, 7.735], [2.341, 3.374, 7.65], [2.42, 4.9, 5.639], [-0.011, 6.457, 1.076], [0.018, 8.099, 3.352], [2.327, 9.741, 3.346], [2.333, 11.472, 1.119], [0.088, 6.385, 5.594], [-0.075, 8.23, 7.758], [2.338, 9.767, 7.765], [2.327, 11.489, 5.549], [4.616, 0.111, 1.153], [4.608, 1.658, 3.348], [6.816, 3.184, 3.36], [6.907, 4.808, 1.046], [4.631, 0.092, 5.511], [4.607, 1.834, 7.756], [6.915, 3.276, 7.746], [6.821, 4.898, 5.62], [4.627, 6.486, 1.07], [4.592, 8.016, 3.443], [6.901, 9.713, 3.363], [6.891, 11.388, 1.038], [4.517, 6.392, 5.607], [4.681, 8.144, 7.669], [6.885, 9.758, 7.747], [6.898, 11.41, 5.631]]}}, "superlattice_before_relaxing": {"cell_A": [[9.231, 0.0, 0.0], [0.0, 13.054, 0.0], [0.0, 0.0, 35.736]], "symbols": ["Hg", "Se", "Hg", "Te", "Mg", "Te", "Hg", "Te", "Mg", "Te", "Mg", "Te", "Mg", "Te", "Hg", "Te", "Hg", "Te", "Mg", "Te", "Hg", "Te", "Hg", "Te", "Hg", "Te", "Mg", "Se", "Mg", "Te", "Mg", "Te", "Hg", "Se", "Hg", "Te", "Mg", "Te", "Hg", "Te", "Mg", "Te", "Mg", "Te", "Mg", "Te", "Hg", "Te", "Hg", "Te", "Mg", "Te", "Hg", "Te", "Hg", "Te", "Hg", "Te", "Mg", "Se", "Mg", "Te", "Mg", "Te", "In", "Sb", "In", "Sb", "In", "Sb", "Al", "As", "In", "Sb", "In", "Sb", "In", "Sb", "In", "Sb", "In", "As", "In", "Sb", "In", "Sb", "Al", "Sb", "In", "Sb", "In", "Sb", "Al", "Sb", "Al", "Sb", "In", "Sb", "In", "Sb", "In", "Sb", "Al", "As", "In", "Sb", "In", "Sb", "In", "Sb", "In", "Sb", "In", "As", "In", "Sb", "In", "Sb", "Al", "Sb", "In", "Sb", "In", "Sb", "Al", "Sb", "Al", "Sb"], "positions_A": [[9.193, 13.016, 1.172], [9.176, 1.629, 3.374], [2.246, 3.174, 3.378], [2.277, 4.911, 1.139], [9.226, 0.113, 5.466], [9.202, 1.601, 7.847], [2.316, 3.193, 7.874], [2.276, 4.943, 5.617], [9.229, 6.535, 1.141], [9.194, 8.215, 3.357], [2.298, 9.743, 3.395], [2.298, 11.407, 1.162], [9.186, 6.535, 5.591], [9.136, 8.159, 7.867], [2.263, 9.746, 7.834], [2.243, 11.474, 5.572], [4.676, 12.964, 1.131], [4.647, 1.64, 3.364], [7.043, 3.13, 3.366], [6.963, 4.894, 1.197], [4.657, 12.949, 5.596], [4.651, 1.607, 7.858], [6.925, 3.305, 7.854], [6.913, 4.91, 5.524], [4.62, 6.524, 1.154], [4.647, 8.25, 3.419], [6.926, 9.893, 3.255], [6.94, 11.402, 1.149], [4.615, 6.515, 5.611], [4.668, 8.215, 7.846], [6.935, 9.913, 8.004], [7.027, 11.413, 5.615], [9.193, 13.016, 10.155], [9.176, 1.629, 12.357], [2.246, 3.174, 12.361], [2.277, 4.911, 10.122], [9.226, 0.113, 14.449], [9.202, 1.601, 16.83], [2.316, 3.193, 16.857], [2.276, 4.943, 14.6], [9.229, 6.535, 10.124], [9.194, 8.215, 12.34], [2.298, 9.743, 12.378], [2.298, 11.407, 10.145], [9.186, 6.535, 14.574], [9.136, 8.159, 16.85], [2.263, 9.746, 16.817], [2.243, 11.474, 14.555], [4.676, 12.964, 10.114], [4.647, 1.64, 12.347], [7.043, 3.13, 12.349], [6.963, 4.894, 10.18], [4.657, 12.949, 14.579], [4.651, 1.607, 16.841], [6.925, 3.305, 16.837], [6.913, 4.91, 14.508], [4.62, 6.524, 10.137], [4.647, 8.25, 12.402], [6.926, 9.893, 12.238], [6.94, 11.402, 10.132], [4.615, 6.515, 14.594], [4.668, 8.215, 16.829], [6.935, 9.913, 16.987], [7.027, 11.413, 14.598], [9.225, 0.033, 19.019], [0.006, 1.679, 21.32], [2.415, 3.267, 21.399], [2.325, 4.834, 18.994], [9.211, 0.003, 23.566], [0.027, 1.859, 25.701], [2.341, 3.374, 25.616], [2.42, 4.9, 23.605], [9.219, 6.457, 19.042], [0.018, 8.099, 21.318], [2.327, 9.741, 21.313], [2.333, 11.472, 19.085], [0.088, 6.385, 23.56], [9.156, 8.23, 25.724], [2.338, 9.767, 25.732], [2.327, 11.489, 23.515], [4.616, 0.111, 19.119], [4.608, 1.658, 21.314], [6.816, 3.184, 21.326], [6.907, 4.808, 19.012], [4.631, 0.092, 23.477], [4.607, 1.834, 25.722], [6.915, 3.276, 25.712], [6.821, 4.898, 23.586], [4.627, 6.486, 19.036], [4.592, 8.016, 21.409], [6.901, 9.713, 21.329], [6.891, 11.388, 19.004], [4.517, 6.392, 23.573], [4.681, 8.144, 25.635], [6.885, 9.758, 25.713], [6.898, 11.41, 23.597], [9.225, 0.033, 27.904], [0.006, 1.679, 30.204], [2.415, 3.267, 30.284], [2.325, 4.834, 27.879], [9.211, 0.003, 32.451], [0.027, 1.859, 34.586], [2.341, 3.374, 34.501], [2.42, 4.9, 32.49], [9.219, 6.457, 27.927], [0.018, 8.099, 30.203], [2.327, 9.741, 30.197], [2.333, 11.472, 27.97], [0.088, 6.385, 32.445], [9.156, 8.23, 34.609], [2.338, 9.767, 34.616], [2.327, 11.489, 32.4], [4.616, 0.111, 28.004], [4.608, 1.658, 30.199], [6.816, 3.184, 30.211], [6.907, 4.808, 27.897], [4.631, 0.092, 32.362], [4.607, 1.834, 34.607], [6.915, 3.276, 34.597], [6.821, 4.898, 32.471], [4.627, 6.486, 27.921], [4.592, 8.016, 30.294], [6.901, 9.713, 30.214], [6.891, 11.388, 27.889], [4.517, 6.392, 32.458], [4.681, 8.144, 34.52], [6.885, 9.758, 34.598], [6.898, 11.41, 32.482]]}, "superlattice_after_relaxing": {"cell_A": [[9.231, 0.0, 0.0], [0.0, 13.054, 0.0], [0.0, 0.0, 35.736]], "symbols": ["Hg", "Se", "Hg", "Te", "Mg", "Te", "Hg", "Te", "Mg", "Te", "Mg", "Te", "Mg", "Te", "Hg", "Te", "Hg", "Te", "Mg", "Te", "Hg", "Te", "Hg", "Te", "Hg", "Te", "Mg", "Se", "Mg", "Te", "Mg", "Te", "Hg", "Se", "Hg", "Te", "Mg", "Te", "Hg", "Te", "Mg", "Te", "Mg", "Te", "Mg", "Te", "Hg", "Te", "Hg", "Te", "Mg", "Te", "Hg", "Te", "Hg", "Te", "Hg", "Te", "Mg", "Se", "Mg", "Te", "Mg", "Te", "In", "Sb", "In", "Sb", "In", "Sb", "Al", "As", "In", "Sb", "In", "Sb", "In", "Sb", "In", "Sb", "In", "As", "In", "Sb", "In", "Sb", "Al", "Sb", "In", "Sb", "In", "Sb", "Al", "Sb", "Al", "Sb", "In", "Sb", "In", "Sb", "In", "Sb", "Al", "As", "In", "Sb", "In", "Sb", "In", "Sb", "In", "Sb", "In", "As", "In", "Sb", "In", "Sb", "Al", "Sb", "In", "Sb", "In", "Sb", "Al", "Sb", "Al", "Sb"], "positions_A": [[9.349, 13.255, 0.94], [9.212, 1.534, 3.395], [2.304, 3.017, 3.351], [2.302, 4.825, 1.048], [9.221, -0.028, 5.436], [9.211, 1.484, 7.791], [2.317, 3.095, 7.787], [2.289, 4.86, 5.53], [9.208, 6.433, 1.136], [9.189, 8.112, 3.348], [2.304, 9.626, 3.388], [2.31, 11.41, 1.222], [9.195, 6.448, 5.584], [9.138, 8.068, 7.845], [2.296, 9.616, 7.811], [2.241, 11.352, 5.552], [4.618, 13.118, 0.84], [4.701, 1.51, 3.326], [7.09, 3.003, 3.364], [6.924, 4.769, 1.16], [4.649, 12.83, 5.569], [4.65, 1.496, 7.823], [6.933, 3.186, 7.811], [6.938, 4.812, 5.483], [4.617, 6.628, 0.959], [4.657, 8.142, 3.388], [6.921, 9.802, 3.099], [6.923, 11.322, 0.973], [4.642, 6.401, 5.562], [4.697, 8.093, 7.796], [6.938, 9.83, 7.906], [7.021, 11.288, 5.496], [9.203, 12.889, 10.095], [9.21, 1.517, 12.286], [2.273, 3.098, 12.324], [2.272, 4.804, 10.055], [9.233, -0.006, 14.353], [9.228, 1.524, 16.713], [2.279, 3.241, 17.023], [2.286, 4.817, 14.581], [9.22, 6.426, 10.08], [9.196, 8.096, 12.302], [2.311, 9.592, 12.312], [2.315, 11.288, 10.111], [9.212, 6.403, 14.527], [9.229, 8.112, 16.762], [2.306, 9.936, 16.93], [2.232, 11.352, 14.455], [4.671, 12.886, 10.119], [4.676, 1.55, 12.349], [7.094, 3.009, 12.303], [6.971, 4.773, 10.136], [4.623, 12.841, 14.589], [4.622, 1.573, 16.82], [6.955, 3.283, 16.91], [6.948, 4.781, 14.458], [4.622, 6.405, 10.096], [4.672, 8.13, 12.361], [6.94, 9.783, 12.127], [6.937, 11.297, 10.038], [4.635, 6.344, 14.511], [4.609, 8.123, 16.715], [6.922, 9.733, 16.766], [7.019, 11.322, 14.465], [9.172, -0.019, 19.125], [0.003, 1.786, 21.309], [2.416, 3.361, 21.514], [2.326, 4.94, 19.163], [9.203, 0.112, 23.571], [0.019, 1.947, 25.732], [2.33, 3.468, 25.692], [2.41, 4.999, 23.699], [9.214, 6.51, 19.117], [-0.002, 8.208, 21.351], [2.324, 9.813, 21.374], [2.329, 11.52, 19.145], [0.076, 6.482, 23.592], [9.147, 8.322, 25.763], [2.326, 9.866, 25.786], [2.316, 11.585, 23.562], [4.645, 0.098, 19.252], [4.6, 1.754, 21.359], [6.805, 3.284, 21.39], [6.891, 4.919, 19.092], [4.626, 0.182, 23.52], [4.597, 1.93, 25.757], [6.909, 3.366, 25.777], [6.814, 4.988, 23.656], [4.617, 6.572, 19.098], [4.598, 8.115, 21.463], [6.89, 9.833, 21.401], [6.866, 11.407, 19.049], [4.51, 6.478, 23.621], [4.674, 8.246, 25.671], [6.882, 9.855, 25.782], [6.897, 11.511, 23.674], [9.213, 0.122, 27.938], [-0.006, 1.771, 30.24], [2.403, 3.364, 30.338], [2.315, 4.933, 27.941], [9.19, 0.073, 32.471], [0.002, 1.964, 34.579], [2.332, 3.455, 34.511], [2.399, 5.012, 32.536], [9.207, 6.552, 27.971], [0.009, 8.194, 30.248], [2.315, 9.841, 30.276], [2.322, 11.561, 28.033], [0.061, 6.528, 32.522], [9.094, 8.256, 34.758], [2.259, 9.755, 34.64], [2.318, 11.578, 32.495], [4.607, 0.197, 28.021], [4.592, 1.75, 30.204], [6.8, 3.275, 30.277], [6.897, 4.9, 27.96], [4.63, 0.172, 32.345], [4.608, 1.925, 34.555], [6.899, 3.369, 34.65], [6.811, 5.001, 32.533], [4.618, 6.584, 27.954], [4.579, 8.108, 30.329], [6.891, 9.802, 30.303], [6.881, 11.472, 27.965], [4.507, 6.489, 32.495], [4.695, 8.269, 34.518], [6.918, 9.886, 34.747], [6.882, 11.49, 32.581]]}, "run_times": ["r²SCAN+rVV10 relaxation of a strained layer in VASP, 2 runs (32 atoms): 1,502 to 5,407 s each on 16 vCPUs (AMD EPYC).", "r²SCAN and HSE06 levels of a strained layer in VASP, 2 runs (32 atoms): 1,572 to 1,726 s each on 16 vCPUs (AMD EPYC).", "r²SCAN levels of a strained layer, without and with spin–orbit coupling, in VASP, 2 runs (32 atoms): 1,342 to 1,511 s each on 16 vCPUs (AMD EPYC).", "r²SCAN relaxation of the superlattice in VASP, 3 runs (128 atoms): 2,691 to 4,639 s each on 60 vCPUs (Intel Xeon)."]}